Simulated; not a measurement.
{"formula": "CdZn3Se4", "space_group": "P-4m2", "property": "point defect", "of": {"defect": "Se vacancy", "site": ["Se", "2g", 0, 0.5, 0.1432]}, "method": {"name": "HSE06 supercell at one k-point, with the atoms held where r²SCAN+rVV10 left them after a search in PBEsol, and corrected for its size", "program": "VASP 6.6.1, with our DFT code for the band gap and the permittivities, and pydefect 0.10.1 for the correction", "known_error": "Seven anion vacancies' levels were 0.5 eV from measured ones on average."}, "notes": ["The remaining notes are on the crystal's structure and ground state.", "The gap in r²SCAN+rVV10 is typically 20 to 30% too narrow, by our tests."], "caution": "Some of these results are doubtful; see the notes after them.", "values": {"host_band_gap_eV": 2.11, "stable_charges": [2, 0], "further_charges_may_be_stable": true, "transition_levels": [{"charges": "+2/0", "above_valence_band_eV": 0.86, "below_conduction_band_eV": 1.25}]}, "structure": {"cell": {"a": 4.051, "c": 11.604}, "sites": [["Cd", "1a", 0, 0, 0], ["Zn", "1d", 0, 0, 0.5], ["Zn", "2f", 0.5, 0.5, 0.2616], ["Se", "2g", 0, 0.5, 0.1432], ["Se", "2g", 0, 0.5, 0.6192]], "relaxed_in": "r²SCAN+rVV10", "starting_structure": "a calculated one from the Alexandria database"}, "ground_state": {"method": "r²SCAN+rVV10", "program": "our DFT code", "energy_above_hull_meV_per_atom": 10, "magnetic_order": "none"}, "notes_on_the_results": {"notes": ["Charges from +2 to 0 were calculated, in a supercell of 64 atoms whose images lie 11.5 Å apart. There, at one mean-value k-point, away from Γ, VASP relaxed eight defect structures with PBEsol, and then, with r²SCAN+rVV10, the best at each charge that the defect held. A relaxation stops, often at its first step in the second functional, once it is predicted to gain under 4 meV more in the first or 8 meV in the second, and that gain is counted. One that runs out of steps may have up to 50 meV left. The size correction (after Kumagai and Oba) uses a static permittivity of 9.5 to 9.6 by axis. Of two sites it is on the one that is lowest at a charge of +2, by 0.02 eV in PBEsol. Its other charges were started only there, and on another site its levels may differ.", "VASP then ran HSE06 on three of the defect's structures and on the perfect cell, with the atoms held. Those are the states that were stable in r²SCAN or might become so, and the hybrid hasn't tested any other charge. The valence-band top is the perfect cell's highest level, moved by r²SCAN's step from its k-point to the true top, and the gap of 2.1 eV is HSE06's by our DFT code.", "As the Fermi level rises through the gap, the defect's charge goes from +2 to 0. (+2/0) lies 0.86 eV above the valence-band top and 1.25 eV below the conduction-band bottom. It takes more than one electron at once (negative U), and there the charge +1 lies 0.30 eV higher. No negative state was found to be stable in the gap.", "Counting from the valence-band top, the study from r²SCAN+rVV10's energies, in the same gap, has (+2/0) at 0.71 eV.", "At a charge of +2, its 2 nearest Zn (at first 2.45 Å away) move about 0.6 Å outwards, and its 2 nearest Cd (at first 2.62 Å away) move about 0.5 Å outwards. At a charge of 0, its 2 nearest Zn (at first 2.45 Å away) move by 0.3 to 0.5 Å outwards, and its 2 nearest Cd (at first 2.62 Å away) move about 0.75 Å inwards.", "No run was made at a negative charge, since the search stops where PBEsol shows no level of the defect's own for more electrons, so such a state isn't ruled out. Not every starting structure settled in the search for a distortion that traps an electron at a charge of +2, so a lower state at a charge of +1 may have been missed."]}, "run_times": {"this_property": ["Our DFT code, r²SCAN single point, 2 runs (8 atoms): 9 s (50 k-points) and 14 s (196 k-points) on 4 vCPUs (AMD EPYC).", "Our DFT code, r²SCAN single point with band energies, 3 runs (8 atoms): from 7 s (50 k-points, bands at 3 k-points) to 16 s (50 k-points, bands at 58 k-points) on 4 vCPUs (AMD EPYC), summing to 33 s.", "Our DFT code, HSE06 single point (8 atoms, 50 k-points): 25 s on 16 vCPUs (AMD EPYC).", "Our DFT code, r²SCAN DFPT Γ-point phonons, permittivity and Born charges with their ground state (8 atoms, 100 k-points, 324-point k-mesh for the density and further k-points of its own for the field's response): 54 s on 16 vCPUs (AMD EPYC).", "pydefect, finite-size charge corrections, 9 runs: 2 to 3 s each on 4 vCPUs (AMD EPYC), summing to 26 s.", "Its runs, timed or not, include those on the perfect crystal, and the semilocal search for the defect's structures."]}}